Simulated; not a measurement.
{"title": "Infrared bands before and after a step. Ligand exchange on a hydrogen-ended face, on Si(100)-(2×1), with one H on each dimer atom: AlMe₃ monomer binds at Si–H and loses Me as CH₄", "sort": "ligand exchange on a hydrogen-ended face", "process": "Steps of this sort occur in a precursor's half-cycle of atomic layer deposition. These molecules and this surface are one of many combinations that were calculated for comparison, and need not be a working process.", "equation": "Si–H* + AlMe₃ → Si–AlMe₂* + CH₄", "notation": "A star marks what is bound to the surface. Me is methyl. AlMe₃ arrives as a monomer.", "surface": "Si(100)-(2×1), with one H on each dimer atom", "molecules": ["AlMe₃, trimethylaluminium (TMA)", "CH₄, methane"], "series": [{"series": "on several surfaces: AlMe₃ monomer binds at X–H and loses Me as CH₄", "what_changes": "the surface", "here": "Si(100)-(2×1), with one H on each dimer atom"}, {"series": "on Si(100)-(2×1), with one H on each dimer atom: MMe₃ binds at Si–H and loses Me as CH₄", "what_changes": "the central atom M", "here": "Al (monomer)"}, {"series": "on Si(100)-(2×1), with one H on each dimer atom: AlL₃ binds at Si–H and loses L as HL", "what_changes": "the ligand L", "here": "Me (monomer)"}, {"series": "on Si(100)-(2×1), with one H on each dimer atom: a precursor of Al binds at Si–H and loses Me as CH₄", "what_changes": "the rest of the precursor", "here": "AlMe₃ monomer"}], "method": {"structures": "The slab was cut from the bulk crystal, with 7 atomic layers and an H-capped back. The lowest 2 layers and their H are held. The cell has r²SCAN+rVV10's own lattice constants. This is the flat monohydride, whereas a wafer that was last cleaned in HF is rougher and richer in H. A learned potential (or in a few steps a rule) proposed the step's product, and r²SCAN+rVV10 in our DFT code relaxed it and the surface before the step. Lower forms may exist. The periodic cell is 10.87 by 10.87 Å at 90°, with about 10 Å of vacuum along z. For this record each method relaxed all but the 32 held atoms again, in that same cell, by our quasi-Newton optimiser on VASP's forces, to 0.015 eV/Å unless a doubt says otherwise.", "dft": "Plane-wave PAW DFT in VASP 6.6.1, with a cutoff of 520 eV, a 2×2 mesh of k-points shifted from Γ by 0.5 and 0.5 of a step, Gaussian smearing of 0.01 eV, a dipole correction, and no spin unless a note says so. A value is r²SCAN+rVV10's unless it names another method.", "vibrations": "Each method's force constants are from central differences of its forces, at ±0.03 Å, or ±0.015 Å for an H on C, N, O, F or another H. Only the atoms whose positions are listed move: the added and the reacting groups, some other groups whose bond to H the step stretches, shortens or turns, and some of the atoms that hold them. The others are held in place, and atoms that a translation of the slab relates share their constants.", "bands": "A band gathers nearby modes with one assignment, and gives their summed intensity and their mean wavenumber, weighted by the intensities of r²SCAN+rVV10's modes. Another method's modes, and those with every moving H replaced by D, are matched by overlap, and left out where that is poor. Modes under 300 cm⁻¹ aren't given, nor the slab's own, nor most that are dark because like groups move out of phase. A band's coupling is the kinetic energy that the held neighbours would have as free masses, as a share of its own. It's stated from 4%, where the band is less sure, and the band is left out from 8%, or from 30% for a ligand's own motion. Some that are given still lie among the slab's own phonons, and would mix with them.", "assignments": "Our code makes the assignments, by each bond's share of the potential energy and the bends' kinetic energies. Shares are rough for bends, and for bonds in a ring or a bridge, so a name with a share under half is unsure too. “On” lists a group's bonded neighbours, and a dash says nothing of a bond's order. Symmetric and antisymmetric compare a bridge's bonds to like atoms, and otherwise the like bonds of the atom that is named first. A force constant is the Cartesian one between the bond's two atoms, along the bond, and not a valence one.", "intensities": "An intensity is the usual double-harmonic one, per mole of cells, for only the named directions of the field. The normal one is from the slope of the whole cell's dipole, so it includes the slab's screening, and is that for a field in the vacuum. That slope is found from the forces in fields of ±0.1 V/Å. The in-plane one sums both directions, from PBEsol's Born charges by perturbation theory, with no dipole correction. These are rough on so few k-points, and what their sum misses zero by is taken off the slab's own heavy atoms. ", "anharmonicity": "“With anharmonicity” is an estimate for stretches of H, which takes each bond as a Morse oscillator whose exponent is from DFT's forces at ±0.06 Å, with one exponent for all of a carbon's H. It's rough for hydrogen-bonded groups."}, "known_errors": ["Against 31 measured bands of groups on semiconductors, r²SCAN+rVV10's wavenumbers (with anharmonicity for stretches of H, and otherwise harmonic) are a median 0.6% off, or 12 cm⁻¹, with 12 too high. 30 are within 6%, and the worst is 7% off. Of 23 differences of 20 cm⁻¹ or more between like bands, 23 have the right sign, and their median error is 30%. That passed our marks, which were a median of 2.5%, nine in ten within 6%, four signs in five, and differences to 50%.", "Intensities weren't checked on surfaces. In 21 measured bands of 8 small gases, r²SCAN+rVV10's are a median 18% off, and lie between 0.7 and 1.6 times the measured ones, which are themselves unsure by 10 to 20%.", "On 10 structures, letting one more shell of atoms move moved the bands above 1200 cm⁻¹ by a median of under 0.1% (at most 0.9%), and moved or split the lower ones by a median 0.7% (at most 7.4%). The former's intensities of over 10 km/mol changed by a median of under 1% (at most 87%).", "On 10 structures, a cutoff of 800 eV with finer grids (or on a metal a finer k-mesh and semicore shells) moved the bands above 1200 cm⁻¹ by a median 0.4% (at most 0.9%), and moved or split the lower ones by a median 0.2% (at most 2.1%). The former's intensities of over 10 km/mol changed by a median 3% (at most 25%).", "Wavenumbers are unscaled, and are for this one structure at rest, with its periodic images moving in phase. Overtones, Fermi resonances, line widths, temperature, other conformers and sites, and coupling to groups that are held are all left out."], "before_the_step": {"moving_atoms": "SiH", "modes_given": "3 of 6", "bands": [{"assignment": "Si–H stretch of SiH on three Si", "at": "Si55", "modes": 1, "harmonic_per_cm": {"r²SCAN+rVV10": 2156, "rev-vdW-DF2": 2081, "PBEsol": 2095}, "with_anharmonicity_per_cm": 2075, "harmonic_with_D_per_cm": 1551, "bond_Å": {"r²SCAN+rVV10": 1.493, "rev-vdW-DF2": 1.505, "PBEsol": 1.506}, "force_constant_eV_per_Å2": 16.1}, {"assignment": "bend of SiH on three Si", "at": "Si55", "modes": 2, "harmonic_per_cm": {"r²SCAN+rVV10": 619, "rev-vdW-DF2": 592, "PBEsol": 583}, "range_per_cm": [613, 621], "harmonic_with_D_per_cm": 458, "normal_intensity_km_per_mol": {"r²SCAN+rVV10": 0.2, "rev-vdW-DF2": 0.2, "PBEsol": 0.1}}], "agreement": "rev-vdW-DF2's wavenumbers lie a mean 3.9% below r²SCAN+rVV10's. PBEsol's wavenumbers lie a mean 4.3% below r²SCAN+rVV10's.", "positions_Å": "Si55 8.66 10.36 13.69; H79 8.28 10.74 15.09"}, "after_the_step": {"moving_atoms": "AlSiC₂H₆", "modes_given": "17 of 30", "bands": [{"assignment": "antisymmetric C–H stretch of CH₃ on Al", "at": "C82 C90", "modes": 4, "harmonic_per_cm": {"r²SCAN+rVV10": 3077, "rev-vdW-DF2": 2995, "PBEsol": 3022}, "range_per_cm": [3064, 3094], "by_field_per_cm": {"normal": 3090, "in_plane": 3071}, "with_anharmonicity_per_cm": 2948, "harmonic_with_D_per_cm": 2273, "normal_intensity_km_per_mol": {"r²SCAN+rVV10": 12, "rev-vdW-DF2": 11, "PBEsol": 6.1}, "in_plane_intensity_km_per_mol": {"PBEsol": 22}, "bond_Å": {"r²SCAN+rVV10": 1.096, "rev-vdW-DF2": 1.104, "PBEsol": 1.105}, "force_constant_eV_per_Å2": 29.8}, {"assignment": "symmetric C–H stretch of CH₃ on Al", "at": "C82 C90", "modes": 2, "harmonic_per_cm": {"r²SCAN+rVV10": 2992, "rev-vdW-DF2": 2915, "PBEsol": 2933}, "range_per_cm": [2989, 2994], "with_anharmonicity_per_cm": 2863, "harmonic_with_D_per_cm": 2149, "normal_intensity_km_per_mol": {"r²SCAN+rVV10": 3.8, "rev-vdW-DF2": 3.8, "PBEsol": 2.5}, "in_plane_intensity_km_per_mol": {"PBEsol": 3.8}, "bond_Å": {"r²SCAN+rVV10": 1.097, "rev-vdW-DF2": 1.105, "PBEsol": 1.106}, "force_constant_eV_per_Å2": 29.6}, {"assignment": "antisymmetric deformation of CH₃ on Al", "at": "C82 C90", "modes": 4, "harmonic_per_cm": {"r²SCAN+rVV10": 1426, "rev-vdW-DF2": 1388, "PBEsol": 1362}, "range_per_cm": [1421, 1435], "harmonic_with_D_per_cm": 1032, "normal_intensity_km_per_mol": {"r²SCAN+rVV10": 4.1, "rev-vdW-DF2": 4.4, "PBEsol": 4.7}, "in_plane_intensity_km_per_mol": {"PBEsol": 40}}, {"assignment": "umbrella of CH₃ on Al", "at": "C82 C90", "modes": 2, "harmonic_per_cm": {"r²SCAN+rVV10": 1199, "rev-vdW-DF2": 1173, "PBEsol": 1145}, "range_per_cm": [1198, 1203], "harmonic_with_D_per_cm": 943, "normal_intensity_km_per_mol": {"r²SCAN+rVV10": 7.1, "rev-vdW-DF2": 4.9, "PBEsol": 6.8}, "in_plane_intensity_km_per_mol": {"PBEsol": 20}}, {"assignment": "rock of CH₃ on Al", "at": "C82 C90", "modes": 1, "harmonic_per_cm": {"r²SCAN+rVV10": 729, "rev-vdW-DF2": 716, "PBEsol": 706}, "harmonic_with_D_per_cm": 605, "normal_intensity_km_per_mol": {"r²SCAN+rVV10": 85, "rev-vdW-DF2": 76, "PBEsol": 82}, "in_plane_intensity_km_per_mol": {"PBEsol": 54}}, {"assignment": "antisymmetric Al–C stretch of CH₃ on Al", "at": "C82 C90", "share_percent": 80, "modes": 1, "harmonic_per_cm": {"r²SCAN+rVV10": 699, "rev-vdW-DF2": 679, "PBEsol": 683}, "harmonic_with_D_per_cm": 644, "normal_intensity_km_per_mol": {"r²SCAN+rVV10": 0.2, "rev-vdW-DF2": 0.1, "PBEsol": 0.6}, "in_plane_intensity_km_per_mol": {"PBEsol": 100}, "bond_Å": {"r²SCAN+rVV10": 1.951, "rev-vdW-DF2": 1.964, "PBEsol": 1.955}, "force_constant_eV_per_Å2": 12.2}, {"assignment": "rock of CH₃ on Al", "at": "C82 C90", "modes": 2, "harmonic_per_cm": {"r²SCAN+rVV10": 639, "rev-vdW-DF2": 637, "PBEsol": 627}, "range_per_cm": [610, 640], "normal_intensity_km_per_mol": {"r²SCAN+rVV10": 0.5, "rev-vdW-DF2": 0.2, "PBEsol": 0.5}, "in_plane_intensity_km_per_mol": {"PBEsol": 44}}, {"assignment": "symmetric Al–C stretch of CH₃ on Al", "at": "C82 C90", "share_percent": 76, "modes": 1, "harmonic_per_cm": {"r²SCAN+rVV10": 582, "rev-vdW-DF2": 563, "PBEsol": 570}, "normal_intensity_km_per_mol": {"r²SCAN+rVV10": 12, "rev-vdW-DF2": 12, "PBEsol": 9.8}, "in_plane_intensity_km_per_mol": {"PBEsol": 11}, "bond_Å": {"r²SCAN+rVV10": 1.951, "rev-vdW-DF2": 1.964, "PBEsol": 1.955}, "force_constant_eV_per_Å2": 12.2}], "strongest_left_out_for_their_coupling": ["Si–Al stretch of Al on two C and Si"], "agreement": "rev-vdW-DF2's wavenumbers lie a mean 2.3% below r²SCAN+rVV10's, and it agrees on the order of 7 of 7 pairs of bands 20 to 200 cm⁻¹ apart. PBEsol's wavenumbers lie a mean 2.8% below r²SCAN+rVV10's, and it agrees on the order of 7 of 7 pairs of bands 20 to 200 cm⁻¹ apart.", "positions_Å": "Si55 8.63 10.38 13.73; Al81 7.95 10.97 16.01; C82 6.05 10.99 16.45; H83 5.39 10.96 15.57; H84 5.77 11.86 17.05; H85 5.80 10.11 17.05; C90 9.34 11.31 17.33; H91 8.98 11.85 18.21; H92 9.74 10.35 17.69; H93 10.19 11.86 16.92"}, "difference_spectrum": {"about": "r²SCAN+rVV10's harmonic spectrum of the moving groups alone, after the step less before, for a field along the normal, with Gaussian lines 20 cm⁻¹ wide at half height. These are its largest peaks above 950 cm⁻¹ that come from the bands given, each as the km/mol of one line of the same height. A band that only shifts makes a loss beside a gain, though one of the two can be too low or too weak to be listed. Gases aren't included. Nor are any groups that were held, whose intensities can change by as much or more, as an adsorbate screens or turns them.", "peaks": [{"per_cm": 3091, "gain": 11, "mostly": "antisymmetric C–H stretch of CH₃ on Al"}, {"per_cm": 2994, "gain": 3.7, "mostly": "symmetric C–H stretch of CH₃ on Al"}, {"per_cm": 2156, "mostly": "Si–H stretch of SiH on three Si"}, {"per_cm": 1425, "gain": 3.6, "mostly": "antisymmetric deformation of CH₃ on Al"}, {"per_cm": 1202, "gain": 7.1, "mostly": "umbrella of CH₃ on Al"}], "held_groups": "By PBEsol's forces in fields of ±0.1 V/Å, and with each bond as a local mode, the held bonds' stretches' summed normal intensity goes from 95 to 82 km/mol for 7 Si–H."}, "run_times": ["r²SCAN+rVV10 relaxation in VASP, after a rough warm-up in PBEsol, 2 runs (80 to 88 atoms): 353 to 425 s each on 32 vCPUs (AMD EPYC).", "r²SCAN+rVV10 force constants and dipole derivatives by finite differences in VASP, after a rough warm-up in PBEsol, 4 runs (80 to 88 atoms): 1,701 to 3,554 s each on 32 vCPUs (AMD EPYC, Intel Xeon).", "r²SCAN+rVV10 forces in two fields along the normal in VASP, after a rough warm-up in PBEsol, 2 runs (80 to 88 atoms): 317 to 549 s each on 32 vCPUs (AMD EPYC).", "rev-vdW-DF2 relaxation in VASP, after a rough warm-up in PBEsol, 2 runs (80 to 88 atoms): 439 to 721 s each on 16 vCPUs (AMD EPYC, Intel Xeon).", "rev-vdW-DF2 force constants and dipole derivatives by finite differences in VASP, after a rough warm-up in PBEsol, 3 runs (80 to 88 atoms): 1,225 to 5,828 s each on 16 vCPUs (AMD EPYC, Intel Xeon).", "rev-vdW-DF2 forces in two fields along the normal in VASP, after a rough warm-up in PBEsol, 2 runs (80 to 88 atoms): 590 to 817 s each on 16 vCPUs (AMD EPYC, Intel Xeon).", "PBEsol relaxation in VASP, after a rough warm-up in PBEsol, 2 runs (80 to 88 atoms): 270 to 340 s each on 16 vCPUs (AMD EPYC, Intel Xeon).", "PBEsol force constants and dipole derivatives by finite differences in VASP, after a rough warm-up in PBEsol, 3 runs (80 to 88 atoms): 920 to 2,065 s each on 16 vCPUs (AMD EPYC, Intel Xeon).", "PBEsol Born charges by perturbation theory in VASP, after a rough warm-up in PBEsol, 2 runs (80 to 88 atoms): 1,042 to 1,192 s each on 16 vCPUs (AMD EPYC, Intel Xeon).", "PBEsol forces in two fields along the normal in VASP, after a rough warm-up in PBEsol, 2 runs (80 to 88 atoms): 228 to 339 s each on 16 vCPUs (AMD EPYC)."]}